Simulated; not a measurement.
{"formula": "Ca2In3Ge2", "space_group": "Cmmm", "property": "electric field gradients and quadrupole couplings", "method": {"name": "r²SCAN", "program": "dft", "known_error": "In our tests on 74 crystals, 83 quadrupole couplings of various elements lay typically 10% from the measured ones, and within 25% four times in five, though small ones can be far off."}, "notes": ["The gradients are for atoms at rest. Vzz is the tensor's principal value of largest size. A coupling is the size of eQVzz/h, for the isotope's tabulated quadrupole moment Q (Stone, IAEA, INDC(NDS)-0833, 2021). A site's number counts its element's sites in the structure's order.", "Spin–orbit coupling is left out, which can move the gradients at and beside In. In our tests it moved some heavy elements' by next to nothing, and Bi's in Bi₂Se₃ by over half."], "caution": "Some of these results are doubtful; see the notes after them.", "values": {"sites": {"Ca": {"Vzz_1e21_V_per_m2": -1.1, "asymmetry": 0.76, "isotope": "43Ca", "quadrupole_coupling_size_MHz": 1.08, "highest_NQR_line_MHz": 0.218}, "In1": {"Vzz_1e21_V_per_m2": -8.41, "asymmetry": 0.68, "Vzz_axis": "along b (towards a neighbouring Ca)", "isotope": "115In", "quadrupole_coupling_size_MHz": 157, "highest_NQR_line_MHz": 25.2}, "In2": {"Vzz_1e21_V_per_m2": 3.0, "asymmetry": 0.17, "Vzz_axis": "along a", "isotope": "115In", "quadrupole_coupling_size_MHz": 56.0, "highest_NQR_line_MHz": 9.32}, "Ge": {"Vzz_1e21_V_per_m2": -12.1, "asymmetry": 0.39, "isotope": "73Ge", "quadrupole_coupling_size_MHz": 57.4, "highest_NQR_line_MHz": 9.45}}}, "structure": {"cell": {"a": 3.926, "b": 20.443, "c": 4.417}, "sites": [["Ca", "4i", 0, 0.1686, 0], ["In", "2a", 0, 0, 0], ["In", "4j", 0, 0.427, 0.5], ["Ge", "4j", 0, 0.2884, 0.5]], "relaxed_in": "r²SCAN", "starting_structure": "a calculated one from the Alexandria database"}, "ground_state": {"method": "r²SCAN", "program": "dft", "energy_above_hull_meV_per_atom": 81, "magnetic_order": "none"}, "notes_on_the_results": {"notes": ["At In2, a coarser mesh of k-points changes the gradient by 6%.", "By Löwdin's projections, In1's p orbital along the axis of Vzz holds 0.73 electrons, and the two across it 0.53 each on average; In2's p orbital along the axis of Vzz holds 0.64 electrons, and the two across it 0.65 each on average. These counts move charge from anions to cations, so they compare only between sites with like neighbours, and to about 0.03 electron. In our tests such counts followed large changes of a gradient, but not always those of about 10%.", "At Ca and Ge, a coarser mesh of k-points may change the gradient by up to a quarter, or by 0.04 × 10²¹ V/m² where it is small."]}, "run_times": {"this_property": ["r²SCAN single point with electric field gradients, 2 runs (7 atoms): 13 s (1,296 k-points) and 18 s (2,340 k-points) on 16 vCPUs (AMD EPYC).", "r²SCAN single point (7 atoms, 560 k-points): 21 s on 4 vCPUs (AMD EPYC).", "Together these used 9.7 vCPU-minutes."]}}